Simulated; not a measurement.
{"formula": "Ag3OsBr2F6", "space_group": "C2/m", "property": "relaxed structure and formation energy", "method": {"name": "r²SCAN", "program": "dft", "known_error": "On oxides and halides in our tests, it missed measured formation enthalpies by 0.07 eV per atom and volumes by 1% on average. Its competing phases and elements may have used any of our builds. Put on one zero, their energies agreed within 0.13 meV per atom in nine of ten, but about one magnetic run in fifty ended in another state."}, "notes": ["The values with spin–orbit coupling rest on a further run, with no atom moved and the spins started along c. All the others leave it out.", "The hull is built from a list of measured and predicted phases of these elements, in the same method. Most of those were relaxed by a learned potential and then loosely by DFT, which in a few left the potential's cell as it was.", "In our tests the cohesive energies of 22 transition metals missed by 0.4 eV per atom on average, and a compound carries its elements' errors in proportion.", "A label such as Ag1 counts that element's sites, in the structure's order.", "The formation energy is relative to fcc Ag, hcp Os, solid Br₂ and F₂ molecules.", "Our list of phases has no other structure of this formula, so none was compared.", "Its gap is called direct or indirect in the zone of the magnetic cell, which is twice as large as the crystal's primitive cell and folds its bands.", "With spin–orbit coupling a gap in r²SCAN is usually too narrow, so it needn't be nearer the real one than the gap without.", "The magnetic orders were compared without spin–orbit coupling, which is strong on Os, and can change which is lowest.", "r²SCAN can choose the wrong magnetic order, or give one to a crystal that really has none."], "caution": "Some of these results are doubtful; see the notes after them.", "values": {"formation_energy_eV_per_atom": -1.393, "energy_above_hull_meV_per_atom": 0, "cohesive_energy_eV_per_atom": 3.45, "band_gap_eV": 1.09, "gap_is_direct": false, "least_direct_gap_eV": 1.11, "density_g_per_cm3": 5.84, "volume_Å3_per_atom": 18.68, "magnetic_order": "antiferromagnetic", "kind_of_order_is_decided_in_this_method": true, "net_moment_μB_per_formula_unit": 0.0, "formation_energy_with_spin_orbit_eV_per_atom": -1.392, "band_gap_with_spin_orbit_eV": 0.86, "dimensions_of_bonding": 3, "is_polar": false, "nearest_neighbours_Å": {"Os–F": 1.89, "Ag–Br": 2.58}, "neighbours": {"Ag1": "2 Br at 2.62 Å and 4 F at 2.65 Å", "Ag2": "2 Br at 2.58 Å and 4 F (2 at 2.77 and 2 at 2.85 Å)", "Os": "6 F at 1.89 Å [OsF₆ octahedron]", "Br": "3 Ag (2 at 2.58 and 1 at 2.62 Å)", "F1": "1 Os at 1.89 Å and 2 Ag at 2.77 Å", "F2": "1 Os at 1.89 Å and 2 Ag at 2.65 and 2.85 Å"}, "shortest_distances_of_other_pairs_Å": {"Ag–Ag": 3.52, "Ag–Os": 3.85}, "lowest_mixture_of_other_formulas": [{"formula": "AgOsF6", "space_group": "P-1", "share_of_atoms": 0.667, "formation_energy_eV_per_atom": -1.857, "structure_is_by_analogy": true}, {"formula": "AgBr", "space_group": "Fm-3m", "share_of_atoms": 0.333, "formation_energy_eV_per_atom": -0.456, "structure_is_from": "the Materials Project"}], "energy_above_that_mixture_meV_per_atom": -3}, "structure": {"cell": {"a": 13.687, "b": 7.046, "c": 4.649, "beta": 91.29}, "sites": [["Ag", "2a", 0, 0, 0], ["Ag", "4f", 0.25, 0.25, 0.5], ["Os", "2d", 0, 0.5, 0.5], ["Br", "4i", 0.1867, 0, 0.1353], ["F", "4i", 0.3876, 0, 0.7289], ["F", "8j", 0.0603, 0.3069, 0.725]], "relaxed_in": "r²SCAN", "before_relaxation": {"source": "a calculated one from the Alexandria database", "space_group": "C2/m", "cell": {"a": 13.987, "b": 7.218, "c": 4.935, "beta": 95.52}, "sites": [["Ag", "2a", 0, 0, 0], ["Ag", "4f", 0.25, 0.25, 0.5], ["Os", "2d", 0, 0.5, 0.5], ["Br", "4i", 0.1848, 0, 0.1561], ["F", "4i", 0.3915, 0, 0.711], ["F", "8j", 0.0625, 0.3088, 0.7225]]}}, "notes_on_the_results": {"notes": ["DFT reaches this structure both by itself and after a learned potential has taken the relaxation's first steps. No distortion of lower symmetry was looked for, except any that an order of spins or orbitals brings, so the crystal may be unstable against one.", "Through its 2 Br and 4 F, Ag1 shares corners with 8 Ag (Ag–Br/F–Ag 111 to 118°) and 4 Os. Through its 2 Br and 4 F, Ag2 shares edges with 2 Ag and 2 Os, and corners with 4 Ag (Ag–Br/F–Ag 111 to 118°). Through its 6 F, Os shares edges with 4 Ag, and corners with 4 Ag.", "Without a U, the gap in r²SCAN of a compound with moments on an open d shell can be several times too narrow."]}, "run_times": {"relaxation_and_ground_state": ["The learned potential PET-MAD, first guess at the structure, which DFT may not use (12 atoms): 14 s on 4 vCPUs (AMD EPYC).", "r²SCAN single point, 5 runs (12 atoms): from 10 s (48 k-points, spin-polarised) to 31 s (96 k-points, spin-polarised, light settings) on 4 vCPUs, summing to 93 s.", "r²SCAN single point, 13 runs (spin-polarised): from 8 s (24 atoms, 60 k-points, light settings) to 41 s (24 atoms, 64 k-points, light settings) on 16 vCPUs, summing to 4.7 min.", "r²SCAN relaxation, 7 runs (spin-polarised): from 4 s (12 atoms, 48 k-points, 2 steps) to 71 s (24 atoms, 3×3×3 k-mesh, 9 steps) on 16 vCPUs (Intel Xeon), summing to 3.2 min.", "r²SCAN single point with band energies, 3 runs (24 atoms, spin-polarised): from 19 s (16 k-points, bands at 11 k-points) to 76 s (96 k-points, bands at 81 k-points) on 16 vCPUs, summing to 2.0 min.", "r²SCAN+SOC single point with band energies, 2 runs (24 atoms, 16 k-points): 44 s (bands at 11 k-points) and 81 s (with a search for the band edges over many further k-points) on 16 vCPUs (Intel Xeon).", "Together these used 3.3 vCPU-hours."]}}